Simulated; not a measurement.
{"formula": "La(CN2)Cl", "space_group": "P2_1/m", "property": "electronic permittivity and Born charges", "method": {"name": "HSE06 perturbation theory, with the ions held, on the structure from r²SCAN", "program": "dft", "known_error": "In our tests of HSE06 on 19 crystals without moments, the electronic permittivity was typically 2% from the measured one, and at worst 35% too low."}, "notes": ["The indices and the reflectance, at normal incidence, hold well below the gap and above the vibrations, and the polarisability is by Clausius and Mossotti's relation. A single permittivity is a mean over directions, and the single index and the reflectance follow from the mean electronic permittivity. The principal indices are listed lowest first, and the birefringence is their spread.", "Tensors have x along a and y in the plane of a and b, and a Born tensor is that of the atom at its site's listed position, with a row for each direction of the field. An element's sites are numbered in the structure's order.", "The structure's stability wasn't tested in HSE06.", "The remaining notes are on the crystal's structure and ground state.", "The gap in r²SCAN is typically 20 to 30% too narrow, by our tests."], "values": {"electronic_permittivity": 4.2, "refractive_index": 2.05, "principal_refractive_indices": [1.907, 1.922, 2.297], "birefringence": 0.39, "reflectance_below_the_gap": 0.119, "electronic_polarisability_Å3_per_formula_unit": 9.91, "electronic_permittivity_tensor": [[5.23, 0, -0.28], [0, 3.69, 0], [-0.28, 0, 3.69]], "born_charges_e": [{"site": "La", "mean": 4.36, "tensor": [[4.73, 0, -0.29], [0, 4.41, 0], [-0.18, 0, 3.95]]}, {"site": "C", "mean": 1.92, "tensor": [[5.44, 0, -0.55], [0, 0.01, 0], [-0.86, 0, 0.31]]}, {"site": "N1", "mean": -2.57, "tensor": [[-4.43, 0, 0.07], [0, -1.59, 0], [0.33, 0, -1.7]]}, {"site": "N2", "mean": -2.35, "tensor": [[-4.29, 0, 0.61], [0, -1.72, 0], [0.64, 0, -1.04]]}, {"site": "Cl", "mean": -1.36, "tensor": [[-1.44, 0, 0.16], [0, -1.11, 0], [0.06, 0, -1.52]]}]}, "structure": {"cell": {"a": 5.338, "b": 4.035, "c": 7.589, "beta": 100.43}, "sites": [["La", "2e", 0.1781, 0.25, 0.236], ["C", "2e", 0.3466, 0.25, 0.8588], ["N", "2e", 0.1225, 0.25, 0.881], ["N", "2e", 0.5676, 0.25, 0.841], ["Cl", "2e", 0.7445, 0.25, 0.4567]], "relaxed_in": "r²SCAN", "starting_structure": "a measured one from the Crystallography Open Database"}, "ground_state": {"method": "r²SCAN", "program": "dft", "energy_above_hull_meV_per_atom": 0, "magnetic_order": "none"}, "run_times": {"this_property": ["HSE06 single point (10 atoms, 18 k-points): 8 s on 16 vCPUs (AMD EPYC).", "HSE06 DFPT permittivity and Born charges with their ground state (10 atoms, 18 k-points, further k-points of its own for the field's response): 37 s on 16 vCPUs (AMD EPYC).", "Together these used 12 vCPU-minutes."]}}